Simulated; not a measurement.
{"formula": "Rb6Mn2CrCl12", "space_group": "I4/mmm", "property": "magnetic ground state among collinear orders", "method": {"name": "r²SCAN+U+rVV10 (U = 1.7 eV on Mn and 1 eV on Cr)", "program": "dft", "known_error": "On oxides and halides with a U in our tests, it told rightly whether a magnet has a net moment or is an antiferromagnet in 158 of 184, missed measured ordered moments by 0.3 μB on average, and gave an order to 10 of 11 that really have none. Its competing phases and elements may have used any of our builds. Put on one zero, their energies agreed within 0.13 meV per atom in nine of ten, but about one magnetic run in fifty ended in another state."}, "notes": ["The moments are spins alone, and a site's is that within a sphere whose radius is about 0.4 of its atom's shortest bond.", "A label such as Cl5 counts that element's sites, in the structure's order.", "The polarisation is averaged over about 0.1 eV."], "caution": "Some of these results are doubtful; see the notes after them.", "structure": {"cell": {"a": 5.008, "c": 48.024}, "sites": [["Rb", "4e", 0, 0, 0.1184], ["Rb", "4e", 0, 0, 0.2137], ["Rb", "4e", 0, 0, 0.454], ["Mn", "4e", 0, 0, 0.3339], ["Cr", "2a", 0, 0, 0], ["Cl", "4c", 0, 0.5, 0], ["Cl", "4e", 0, 0, 0.0509], ["Cl", "4e", 0, 0, 0.281], ["Cl", "4e", 0, 0, 0.3867], ["Cl", "8g", 0, 0.5, 0.1661]], "relaxed_in": "r²SCAN+U+rVV10 (U = 1.7 eV on Mn and 1 eV on Cr)", "starting_structure": "a calculated one from the Materials Project"}, "values": {"magnetic_order": "ferromagnetic", "kind_of_order_is_decided_in_this_method": false, "net_moment_μB_per_formula_unit": 14.0, "magnetisation_T": 0.27, "site_moments_μB": {"Mn": 4.48, "Cr": 3.52, "Cl5": 0.05}, "spin_polarisation_at_fermi_level_percent": 100, "whole_band_gap_of_the_insulating_spin_eV": 4.85, "list_of_orders": [{"order": "spins opposed in none of the Mn–Mn pairs at 5.01 Å, none of the Cr–Cr pairs at 5.01 Å, none of the Cr–Mn pairs at 8.73 Å and all of the Mn–Mn pairs at 8.80 Å", "energy_meV_per_magnetic_atom": 0.0}, {"order": "spins opposed in none of the Mn–Mn pairs at 5.01 Å, none of the Cr–Cr pairs at 5.01 Å, half of the Cr–Mn pairs at 8.73 Å and all of the Mn–Mn pairs at 8.80 Å", "energy_meV_per_magnetic_atom": 0.0}, {"order": "spins opposed in none of the Mn–Mn pairs at 5.01 Å, none of the Cr–Cr pairs at 5.01 Å, all of the Cr–Mn pairs at 8.73 Å and all of the Mn–Mn pairs at 8.80 Å", "energy_meV_per_magnetic_atom": 0.0}, {"order": "parallel spins", "energy_meV_per_magnetic_atom": 0}, {"order": "Cr opposed to Mn (spins opposed in none of the Mn–Mn pairs at 5.01 Å, none of the Cr–Cr pairs at 5.01 Å, all of the Cr–Mn pairs at 8.73 Å and none of the Mn–Mn pairs at 8.80 Å)", "energy_meV_per_magnetic_atom": 0.0}, {"order": "spins opposed in all of the Mn–Mn pairs at 5.01 Å, all of the Cr–Cr pairs at 5.01 Å, half of the Cr–Mn pairs at 8.73 Å and half of the Mn–Mn pairs at 8.80 Å", "energy_meV_per_magnetic_atom": 0.4}]}, "ground_state": {"method": "r²SCAN+U+rVV10", "program": "dft", "energy_above_hull_meV_per_atom": 7}, "notes_on_the_results": {"notes": ["By their coarse meshes of k-points, the list's energies can be several meV off.", "The magnetic order is undecided, since the lowest states are too close to rank with confidence. One of them has opposed spins and no net moment, and the values are for another. The pairs that Cl bridges at over 140° are Cr–Cl–Cr at 5.01 Å (180°); and Mn–Cl–Mn at 5.01 Å (180°).", "No state is clearly lower than this one, of those found from seven collinear starts. The list's distances and energies, per Mn or Cr atom, are from rougher runs with fewer k-points, on the structure relaxed from parallel spins. With the two compared states relaxed and with the full k-points, the best other state (spins opposed in all of the Mn–Mn pairs at 5.01 Å, all of Cr–Cr at 5.01 Å, half of Cr–Mn at 8.73 Å and half of Mn–Mn at 8.80 Å) lies 0.5 meV per Mn or Cr atom lower. That is so slight that parallel spins are shown by convention. The gap depends on the order: in r²SCAN+U+rVV10 and on the same k-points, another state, with opposed spins and no net moment, has a gap of 1.20 eV. The list leaves out further states, from +4.3 up.", "The Cr ions lie on a symmetry axis and, by a rough count from the net moment, may have their d level partly filled, and no run started from a Jahn–Teller distortion that alternates from ion to ion. So r²SCAN+U+rVV10 could have missed a gap that needs such a distortion, or an order of the orbitals or charges.", "The electrons with a U may settle in several states, and this is the lowest that a search found in this cell.", "The ground state's Fermi level lies about 0.8 eV below a gap of about 0.6 eV, with 1 hole between them for every 21 atoms. It is a half-metal, with its gap in the minority spin.", "The crystal comes out as a metal with its U, which suits insulators: a U favours moments, and an order of charges or orbitals that would open a gap can be missed."]}}